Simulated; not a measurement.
{"formula": "Li2PbNpSe4", "space_group": "P2/m", "property": "altermagnetism and spin splitting", "method": {"name": "r²SCAN", "program": "dft", "known_error": "Its classing of a given order agreed with a second analysis for all 137 antiferromagnets in our tests, so it is as sure as the calculated order and structure."}, "notes": ["The values leave out spin–orbit coupling.", "The remaining notes are on the crystal's structure and ground state.", "A partly filled 5f shell has several states in r²SCAN, and a calculation can end in one that is up to 0.1 eV per atom above the lowest, with another gap and another ranking of the magnetic orders.", "The moments on neptunium are the spins alone, without the orbital moment, which opposes the spin and is usually as large or larger. The real moments on neptunium, and their order, may be quite different, or they may vanish.", "r²SCAN puts the filled 5f levels of neptunium too high and the empty ones too low, so the real gap may be much wider than r²SCAN's.", "r²SCAN can choose the wrong magnetic order, or give one to a crystal that really has none."], "structure": {"cell": {"a": 6.91, "b": 4.151, "c": 7.377, "beta": 110.55}, "sites": [["Li", "1a", 0, 0, 0], ["Li", "1f", 0, 0.5, 0.5], ["Pb", "1e", 0.5, 0.5, 0], ["Np", "1g", 0.5, 0, 0.5], ["Se", "2m", 0.2443, 0, 0.7198], ["Se", "2n", 0.2452, 0.5, 0.2609]], "relaxed_in": "r²SCAN", "starting_structure": "a calculated one from the Alexandria database"}, "values": {"is_altermagnet": false, "largest_spin_moment_within_a_sphere_μB": 3.08}, "ground_state": {"method": "r²SCAN", "program": "dft", "energy_above_hull_meV_per_atom": 26, "magnetic_order": "antiferromagnetic"}, "notes_on_the_results": {"notes": ["In the calculated order, spins are parallel out to 4.15 Å, and opposed in all of the Np–Np pairs at 6.91 Å and in all at 7.38 Å. The real crystal's pattern can be another.", "It isn't an altermagnet, since a translation takes one spin's atoms to the other's, which makes the two spins' bands the same at every k-point. None of the orders that were searched is one."]}}